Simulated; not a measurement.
{"series": "The residual resistivity of CoAl (CsCl type) with C between the sites", "what_changes": "their number", "about": "These values are gathered from the members' own records, and the series may have further members that aren't given here. A pair of members is compared in the methods that have both. The methods disagree on it if two put it in opposite orders, each by more than any stated margin, and it's otherwise too close to tell if one is within that margin. Signs are counted likewise. A percentage is null where the mean size is within the margin. Agreement between methods doesn't show that they're right.", "quantities": [{"quantity": "the residual resistivity, in µΩ·cm", "methods_and_checks": ["The Kubo–Greenwood formula on plane-wave DFT in VASP, with our own extrapolation from an added scattering rate η to none, in three random supercells of about 200 sites, with their atoms at rest after relaxations by a learned potential and then PBEsol. That potential alone chose the place between the sites. The cells' scatter leaves a value unsure by several per cent or more, in all the methods alike, so close members' order is unsure. We didn't calculate whether a crystal would hold so much disorder. We compared about 680 of our results with about 3 defects for each 100 sites, in PBEsol, with the dilute limit by another method and program, which they needn't match exactly. In hosts with ample carriers, about 530 defects with no spin gave a median of 0.99 times that limit, with four fifths between 0.78 and 1.22 times, and all between 0.3 and 2.5. Another 70 weak scatterers, whose limit is under 5 µΩ·cm, gave 0.8 to 2.3 times, and 34 that were run with spin 0.2 to 1.9. In semimetals and other hosts with few carriers, 46 gave 0.1 to 3.3 times. That leaves out the cases that we call unresolved and ten whose guests lay in another place, and no larger amount was compared. The functionals share these errors, so their spread is no bound on them. This method narrowly passed its lab check on crystals. r²SCAN (or PBEsol, for three with moments) was off by a factor of 1.32 on average, where our limit for passing is 1.35, against the measured residual resistivities of 21 crystals with 2 to 26% of vacancies or solutes. It gave 0.6 to 1.3 times the measured value, but 3.5 times for one nitride whose perfect crystal is unstable. It put in the right order all ten pairs that differ only in amount, and whose measured values differ by over 20%. None had interstitials or exchanged atoms, and none was of NiAl, TiN, Ru, Mo, Rh or Ir."], "members": [{"member": "2.8 for each 100 of all its sites", "note": "In r²SCAN the cells differ so much that the value is over 15% unsure. Its moments began parallel, and its electrons' spins never flip. Unaligned moments or spin–orbit coupling could raise the value. r²SCAN tends to overestimate metals' moments. ", "PBEsol": 87.0, "r²SCAN": 74.5, "LDA": 99.2}, {"member": "6.1 for each 100 of all its sites", "note": "Its moments began parallel, and its electrons' spins never flip. Unaligned moments or spin–orbit coupling could raise the value. r²SCAN tends to overestimate metals' moments. The methods differ by over 30%. A relaxation stopped early, with forces of up to 0.43 eV/Å and pressures of up to 0.5 GPa.", "PBEsol": 104.0, "r²SCAN": 87.7, "LDA": 129.0}, {"member": "11.8 for each 100 of all its sites", "note": "Its moments began parallel, and its electrons' spins never flip. Unaligned moments or spin–orbit coupling could raise the value. r²SCAN tends to overestimate metals' moments. A cell changed its shape by 4%, which a film's surroundings might not allow. A relaxation stopped early, with forces of up to 0.30 eV/Å and pressures of up to 0.4 GPa.", "PBEsol": 168.0, "r²SCAN": 169.0, "LDA": 158.0}], "agreement": {"margin": 2.0, "all methods": {"on_each_member's_sign": {"agree": 3, "disagree": 0}, "on_each_pair's_order": {"agree": 3, "disagree": 0}}, "r²SCAN against PBEsol": {"on_each_member's_sign": {"agree": 3, "disagree": 0}, "on_each_pair's_order": {"agree": 3, "disagree": 0}, "mean_difference": -9.27, "mean_absolute_difference_as_percent_of_the_mean_size": 8.3, "mean_absolute_difference_in_changes_between_members_as_percent_of_their_mean_size": 21.4}, "LDA against PBEsol": {"on_each_member's_sign": {"agree": 3, "disagree": 0}, "on_each_pair's_order": {"agree": 3, "disagree": 0}, "mean_difference": 9.07, "mean_absolute_difference_as_percent_of_the_mean_size": 13.1, "mean_absolute_difference_in_changes_between_members_as_percent_of_their_mean_size": 43.2}}}]}